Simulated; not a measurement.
{"series": "adsorption of a growth species, as the crystal changes (reaction: P₂(g) → P₂*; face: (001)-β2(2×4); cover: none)", "what_changes": "the crystal", "about": "These values are gathered from the members' own records, and the series may have further members that aren't given here. A pair of members is compared in the methods that have both. The methods disagree on it if two put it in opposite orders, each by more than any stated margin, and it's otherwise too close to tell if one is within that margin. Signs are counted likewise. A percentage is null where the mean size is within the margin. Agreement between methods doesn't show that they're right.", "quantities": [{"quantity": "the adsorption energy, in eV", "methods_and_checks": ["Plane-wave PAW DFT on slabs in the DFT code, with no zero-point terms. A learned potential proposed the structures, r²SCAN+rVV10 converged them, and any other method is a single point on those. This sort of step hasn't been checked against measurements. Where 17 of our saddles' energies from the gas were set against experiments, mostly for small molecules on silicon and metals, r²SCAN+rVV10 was off by 0.38 eV on average (70% of their mean size), and too low in 16. On the same structures the error was 0.30 eV (55%) in rev-vdW-DF2, 0.28 eV (51%) in RPBE. RPBE has no dispersion term, so can put a state that dispersion binds, as it does a large adsorbed molecule, far too high. The methods' agreement is therefore also counted without it."], "members": [{"member": "GaAs", "note": "Its own record lists a doubt. It opens a bond of the surface's as it binds.", "r²SCAN+rVV10": -1.65, "HSE06-D3(BJ)": -1.95, "rev-vdW-DF2": -1.39, "RPBE": -0.73, "ωB97M-V": -1.29}, {"member": "InAs", "note": "Its own record lists a doubt. It opens a bond of the surface's as it binds.", "r²SCAN+rVV10": -1.53, "HSE06-D3(BJ)": -1.79, "rev-vdW-DF2": -1.21, "RPBE": -0.56}], "agreement": {"margin": 0.03, "all methods but RPBE": {"on_each_member's_sign": {"agree": 2, "disagree": 0}, "on_each_pair's_order": {"agree": 1, "disagree": 0}}, "all methods": {"on_each_member's_sign": {"agree": 2, "disagree": 0}, "on_each_pair's_order": {"agree": 1, "disagree": 0}}, "HSE06-D3(BJ) against r²SCAN+rVV10": {"on_each_member's_sign": {"agree": 2, "disagree": 0}, "on_each_pair's_order": {"agree": 1, "disagree": 0}, "mean_difference": -0.28, "mean_absolute_difference_as_percent_of_the_mean_size": 17.6, "mean_absolute_difference_in_changes_between_members_as_percent_of_their_mean_size": 33.3}, "rev-vdW-DF2 against r²SCAN+rVV10": {"on_each_member's_sign": {"agree": 2, "disagree": 0}, "on_each_pair's_order": {"agree": 1, "disagree": 0}, "mean_difference": 0.29, "mean_absolute_difference_as_percent_of_the_mean_size": 18.2, "mean_absolute_difference_in_changes_between_members_as_percent_of_their_mean_size": 50.0}, "RPBE against r²SCAN+rVV10": {"on_each_member's_sign": {"agree": 2, "disagree": 0}, "on_each_pair's_order": {"agree": 1, "disagree": 0}, "mean_difference": 0.945, "mean_absolute_difference_as_percent_of_the_mean_size": 59.4, "mean_absolute_difference_in_changes_between_members_as_percent_of_their_mean_size": 41.7}}}]}